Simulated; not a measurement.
{"formula": "CsTl2Sn2Cl7", "space_group": "Imm2", "property": "refractive index and optical absorption", "method": {"name": "r²SCAN+rVV10 by independent particles, moved to HSE06's gap, without excitons, local fields, phonons or spin–orbit coupling", "program": "dft", "known_error": "In our tests on 54 crystals with direct gaps over 1.2 eV, it missed the refractive index measured below the gap by 3% on average, while Abbe numbers were about a quarter too high, and absorption near the edge was often only half the measured."}, "notes": ["The onsets share the error of HSE06's gap. In our tests on ten halides of Tl or Pb, HSE06 without spin–orbit coupling missed the measured gap by 0.3 eV on average, either way.", "If this is a halide perovskite, its gap with the coupling is far too narrow: in our tests by 0.5 eV with germanium, and in static cubic cells by 1.1 to 2.1 with tin and 1.5 with lead.", "Coordinates of k are in the reciprocal axes of the conventional cell.", "The remaining notes are on the crystal's structure and ground state.", "Without spin–orbit coupling, the gap in r²SCAN+rVV10 of a halide of Tl or Pb is typically about 10% too narrow.", "With spin–orbit coupling a gap in r²SCAN+rVV10 is usually too narrow, so it needn't be nearer the real one than the gap without."], "caution": "Some of these results are doubtful; see the notes after them.", "structure": {"cell": {"a": 5.564, "b": 23.523, "c": 6.188}, "sites": [["Cs", "2a", 0, 0, 0], ["Tl", "4d", 0, 0.2848, 0.4106], ["Sn", "4d", 0, 0.388, 0.009], ["Cl", "2b", 0, 0.5, 0.1032], ["Cl", "4d", 0, 0.1104, 0.5028], ["Cl", "4d", 0, 0.2677, 0.8877], ["Cl", "4d", 0, 0.4108, 0.6123]], "relaxed_in": "r²SCAN+rVV10", "starting_structure": "a calculated one from the Alexandria database"}, "values": {"refractive_index_at_long_wavelengths": 2.06, "electronic_permittivity": 4.24, "refractive_index_at_589_nm": 2.21, "refractive_index_at_589_nm_by_polarisation": {"along a": 2.32, "along b": 2.18, "along c": 2.12}, "birefringence_at_long_wavelengths": 0.117, "birefringence_at_589_nm": 0.195, "abbe_number": 7.1, "onset_of_direct_absorption_at_1_per_μm_eV": 2.79, "onset_above_band_gap_eV": 0.0, "onset_of_direct_absorption_at_10_per_μm_eV": 3.04, "direct_absorption_at_589_nm_per_μm": 0, "efficiency_of_an_ideal_solar_cell_0.5_μm_thick_by_direct_absorption_percent": 7.1}, "ground_state": {"method": "r²SCAN+rVV10", "program": "dft", "energy_above_hull_meV_per_atom": 62, "magnetic_order": "none"}, "notes_on_the_results": {"notes": ["Every transition is moved up by 0.39 eV, which makes the least direct gap 2.79 eV, as in HSE06. That is also its band gap.", "The transition across r²SCAN+rVV10's least direct gap, at the zone-boundary point k = (0.5, 0.5, 0.5), is allowed: its Kane energy 2|p|²/m is 1.95 eV, as a mean over polarisations (4.3 along a, 1.5 along b and 0.00 along c).", "The polarisations' onsets lie close together: their spread, from where one reaches 1 per μm to where all do, is 0.08 eV.", "Up to 10 eV, the mean ε₂, smoothed by 0.1 eV, has peaks of 3.8 at 4.1 eV and 4.2 at 6.6 eV.", "Sunlight (AM1.5G) offers 3.1 mA/cm² above the band gap of 2.79 eV, of which a film 500 nm thick on a mirror, with no reflection at its front, absorbs 3.1. With only the radiative loss of a perfect absorber with that gap, a film's efficiency would be 7.1%.", "Spin–orbit coupling, which is left out, narrows the least direct gap by 0.16 eV, and may move the onsets by as much. The Abbe number would be lower, with the edge so near to blue light."]}, "run_times": {"this_property": ["HSE06 single point with band energies (12 atoms, 25 k-points, bands at 5 k-points): 27 s on 16 vCPUs (Intel Xeon).", "r²SCAN+rVV10 single point with independent-particle optics (12 atoms, 48 k-points, 24-point k-mesh for the optics, 126 bands, k·p interpolation between the k-points): 86 s on 4 vCPUs (Intel Xeon).", "r²SCAN+rVV10 single point with independent-particle optics (12 atoms, 48 k-points, 1 k-point for the optics, 25 empty bands): 85 s on 4 vCPUs (Intel Xeon).", "Together these used 19 vCPU-minutes."]}}